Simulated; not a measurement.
{"formula": "Ru3Pt2", "space_group": "C2/m", "property": "Mössbauer parameters", "of": {"nucleus": "99Ru"}, "method": {"name": "r²SCAN", "program": "dft", "known_error": "In our tests its isomer shifts missed 11 measured ones by 0.06 mm/s on average, of a range of 1.9."}, "notes": ["The parameters are for atoms at rest. Velocities are for the γ ray of 89.4 keV. The coupling is eQVzz, for the excited level's tabulated quadrupole moment Q of +231 mb (Stone, IAEA, INDC(NDS)-0833, 2021). A site's number counts its element's sites in the structure's order.", "The isomer shift is against Ru metal, from the density at the nucleus by a straight line that is fitted to the measured shifts of 11 sites. Four of those are complex ions, which we calculated in salts of our own choice. We haven't compared this nucleus's calculated couplings with measured ones.", "Spin–orbit coupling is left out, which can move the gradients at and beside Pt. In our tests it moved some heavy elements' by next to nothing, and Bi's in Bi₂Se₃ by over half."], "structure": {"cell": {"a": 8.597, "b": 3.828, "c": 6.077, "beta": 134.83}, "sites": [["Ru", "2a", 0, 0, 0], ["Ru", "4i", 0.3898, 0, 0.5893], ["Pt", "4i", 0.2046, 0, 0.8025]], "relaxed_in": "r²SCAN", "starting_structure": "a calculated one from the Alexandria database"}, "values": {"sites": {"Ru1": {"isomer_shift_mm_per_s": -0.19, "quadrupole_coupling_mm_per_s": -0.16, "Vzz_1e21_V_per_m2": -2.12, "asymmetry": 0.34, "Vzz_axis": "towards a neighbouring Ru"}, "Ru2": {"isomer_shift_mm_per_s": -0.18, "quadrupole_coupling_mm_per_s": 0.07, "Vzz_1e21_V_per_m2": 0.9, "asymmetry": 0.7, "Vzz_axis": "along b"}}, "mean_isomer_shift_mm_per_s": -0.18}, "ground_state": {"method": "r²SCAN", "program": "dft", "energy_above_hull_meV_per_atom": 63, "magnetic_order": "none"}, "notes_on_the_results": {"notes": ["By Löwdin's projections, Ru1's d orbitals hold 7.22 electrons, and dxy + dx²−y² − (dxz + dyz)/2 − dz² is −0.01, with z along the axis of Vzz; Ru2's d orbitals hold 7.21 electrons, and dxy + dx²−y² − (dxz + dyz)/2 − dz² is +0.02, with z along the axis of Vzz. These counts move charge from anions to cations, so they compare only between sites with like neighbours, and to about 0.03 electron. A positive imbalance makes Vzz more positive, but uneven p orbitals, which aren't counted, often outweigh it."]}, "run_times": {"this_property": ["r²SCAN single point with electric field gradients, 2 runs (5 atoms): 14 s (2,592 k-points) and 24 s (5,625 k-points) on 16 vCPUs (AMD EPYC).", "r²SCAN single point (5 atoms, 1,215 k-points): 33 s on 4 vCPUs (AMD EPYC).", "Together these used 12 vCPU-minutes."]}}